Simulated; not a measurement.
{"formula": "ZnCrAsO6", "space_group": "P4_2nm", "property": "refractive index and optical absorption", "method": {"name": "r²SCAN+U by independent particles, moved to HSE06's gap, without excitons, local fields, phonons or spin–orbit coupling", "program": "dft", "known_error": "We have no test on magnets, and in our tests on 54 other crystals with direct gaps over 1.2 eV, it missed the refractive index measured below the gap by 3% on average."}, "notes": ["HSE06 can hold up moments and open a false gap in a compound that is really a metal, as many with one d electron or a mixed valence are.", "The onsets share the error of HSE06's gap. In our tests on 44 magnetic insulators of 3d metals, HSE06 missed the measured gap, mostly an edge of absorption, by 0.7 eV on average, and was usually too wide.", "The remaining notes are on the crystal's structure and ground state.", "r²SCAN+U can choose the wrong magnetic order, or give one to a crystal that really has none."], "caution": "Some of these results are doubtful; see the notes after them.", "structure": {"cell": {"a": 4.424, "c": 8.806}, "sites": [["Zn", "2a", 0, 0, 0], ["Cr", "2a", 0, 0, 0.3349], ["As", "2a", 0, 0, 0.6637], ["O", "4c", 0.1837, 0.1837, 0.4984], ["O", "4c", 0.2082, 0.2082, 0.8159], ["O", "4c", 0.2145, 0.2145, 0.1725]], "relaxed_in": "r²SCAN+U (U = 1 eV on Cr)", "starting_structure": "a calculated one from the Alexandria database"}, "values": {"refractive_index_at_long_wavelengths": 3.23, "electronic_permittivity": 10.5, "refractive_index_at_589_nm": 2.92, "refractive_index_at_589_nm_by_polarisation": {"across c": 3.03, "along c": 2.81}, "birefringence_at_long_wavelengths": 0.252, "birefringence_at_589_nm": 0.219, "abbe_number": null, "onset_of_direct_absorption_at_1_per_μm_eV": 1.34, "onset_above_band_gap_eV": 0.24, "onset_of_direct_absorption_at_10_per_μm_eV": 1.42, "direct_absorption_at_589_nm_per_μm": 42, "efficiency_of_an_ideal_solar_cell_0.5_μm_thick_by_direct_absorption_percent": 26.4}, "ground_state": {"method": "r²SCAN+U", "program": "dft", "energy_above_hull_meV_per_atom": 147, "magnetic_order": "ferromagnetic"}, "notes_on_the_results": {"notes": ["Every transition is moved up by 0.94 eV, which makes the least direct gap 1.25 eV, as in HSE06. The band gap in HSE06 is 1.10 eV, and without phonons nothing is absorbed between the two.", "The transition across r²SCAN+U's least direct gap, at Γ, is weak: its Kane energy 2|p|²/m is 0.03 eV, as a mean over polarisations (0.00 across c and 0.08 along c). That is summed over the 2 transitions within about 0.03 eV of the lowest. The first transition at that point whose mean Kane energy is 1 eV or more lies 2.53 eV higher.", "The polarisations' onsets lie close together: their spread, from where one reaches 1 per μm to where all do, is 0.08 eV.", "Up to 8 eV, the mean ε₂, smoothed by 0.1 eV, has peaks of 14 at 1.8 eV, 5.4 at 4.1 eV and 4.7 at 6.6 eV.", "Light of 589 nm lies above the direct gap, so the index there is the real part of a complex one, which we haven't tested and which can change fast with the wavelength. The mean index doesn't rise from 656 nm to 486, where it is 3.31 and 1.73, so it has no Abbe number.", "Sunlight (AM1.5G) offers 44.2 mA/cm² above the band gap of 1.10 eV, of which a film 500 nm thick on a mirror, with no reflection at its front, absorbs 35.6 by direct transitions. With only the radiative loss of a perfect absorber with that gap, a film's efficiency would be 26.4%. That is as uncertain as the absorption near the edge.", "The shift exceeds the gap that it corrects, so the strength of the absorption near the edge is uncertain. Where that absorption is strong, the index is uncertain too, even at long wavelengths. In a magnet one shift for all transitions is crude, and those within an ion's own shell, which colour many such crystals, are missing.", "The remaining notes are on the crystal's structure and ground state.", "In our tests on oxides of tetravalent or pentavalent Cr, so narrow a gap in r²SCAN with a U was typically a quarter of HSE06's. So it may be several times too narrow, though the only one that we could set against measurement was too wide."]}, "run_times": {"this_property": ["HSE06 single point with band energies (18 atoms, 75 k-points, bands at 11 k-points, spin-polarised): 58 s on 16 vCPUs (AMD EPYC).", "r²SCAN+U single point with independent-particle optics (18 atoms, 288 k-points, 144-point k-mesh for the optics, 132 bands, k·p interpolation between the k-points, spin-polarised): 57 s on 16 vCPUs (AMD EPYC).", "r²SCAN+U single point with independent-particle optics (18 atoms, 288 k-points, 1 k-point for the optics, 31 empty bands, spin-polarised): 39 s on 16 vCPUs (AMD EPYC).", "Together these used 41 vCPU-minutes."]}}